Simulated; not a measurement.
{"material": "amorphous SiO₂/largely crystalline HfO₂ with an oxide layer of 75% Dy and 25% Ca", "family": "dipole layers between amorphous silica and largely crystalline hafnia", "design": {"dopant": "Ca", "codopant": "Dy", "share": 75}, "added_cations_1e14_per_cm2": {"Ca": 1.81, "Dy": 5.44}, "method": "Learned potentials made this structure. NEP89 quenched the two films, and PET-MAD relaxed them, and then, with every mass set to 25 u, melted the middle of the stack at 5000 K, held it at 3200 K for 4.5 ps, cooled it to 1400 K in 9 ps and then to 100 K, and relaxed it. r²SCAN in our DFT code at 500 eV (PAW, Γ point, dipole correction) then relaxed it for up to 12 steps, towards 0.12 eV/Å. Atoms tagged 0 stayed where the potentials put them, and those tagged 2 moved as one body. The undoped stacks' and crystalline oxides' values were calculated beforehand in our DFT code, with the same PAW files. A threshold shift is the vacuum step of a blank, which is the same stack with a layer of HfO₂, less this stack's. The learned potential is poor for open 4f shells, so it melted Y in place of Dy, and only the DFT relaxation tells the two apart. There Dy is trivalent, with its 4f electrons held in the core, so their levels are left out of the gap.", "check_against_measurements": "This method missed its check: for six elements, differences between mean shifts were 0.32 V off, where 0.25 was allowed and predicting no change gives 0.44. That supports a large change's direction, and not its size. The other quantities are unchecked. No measured shift was compared for Ca. Measured with Dy alone, in other stacks: about −0.25 V from a 1 nm cap, of which an unknown share reached the interface (Van Elshocht et al., Journal of Vacuum Science and Technology B 27, 209, 2009).", "limits": "There is no silicon channel, gate metal or fixed charge, and the layer was put at the interface by hand. The potentials have no explicit long-range electrostatics. PET-MAD's energies favour large dipoles more than r²SCAN's do, so it probably exaggerates differences between layers. The slab's free faces can set its gap. The melt's height is fixed by an assumed volume for each oxide, which the added thickness mostly repeats.", "note": "This is one small glass. Its step scatters from glass to glass by 0.6 to 1.2 V, depending on the layer, so only the mean of many is a prediction. A state's shares are as our DFT code divides it among the atoms, and another division would give other shares.", "caution": "Some of these results are doubtful; see the notes after them.", "zero_of_the_shifts": "The blank only adds HfO₂ to HfO₂, which should shift nothing, yet its vacuum step lies 0.26 ± 0.05 V from that of the stack with no layer, for an unknown cause. So the zero of these shifts is unsure by about that much, and those from the blank were mostly more negative than the measured ones.", "threshold_shift_of_all_cells_V": {"mean": -0.595, "standard_error": 0.078, "cells": 128, "mean_from_the_stack_with_no_layer": -0.33}, "r2SCAN": {"vacuum_step_hafnia_less_silica_eV": -0.892, "slab_gap_eV": 4.437, "highest_filled_state_shares": {"O": 0.94, "Si": 0.0, "Hf": 0.04, "Dy": 0.01, "Ca": 0.0}, "lowest_empty_state_shares": {"O": 0.59, "Si": 0.18, "Hf": 0.1, "Dy": 0.09, "Ca": 0.05}, "threshold_shift_V": -0.253, "largest_force_left_eV_per_angstrom": 0.101, "dopants": {"Ca": {"effective_coordination_number": 4.14, "oxygen_bond_angstrom": 2.271, "share_of_its_oxygens_on_Si": 0.33, "share_of_its_oxygens_on_Hf": 0.67}, "Dy": {"effective_coordination_number": 5.02, "oxygen_bond_angstrom": 2.233, "share_of_its_oxygens_on_Si": 0.71, "share_of_its_oxygens_on_Hf": 0.24}}, "Si_O_Si_bridges": 40, "oxygens_on_one_Si": 16, "O_O_bonds": 0}, "structure_from_the_learned_potentials": {"cell_angstrom": [10.5, 10.5, 29.0], "elements": "O O O O O O O O O Si O O Si Si O Si Si Si O O O O O O O Si O O O O O Si O O O O O O O O O O Si Si Si O Si O O O Si O O O Si Si O O Si Si Si O Si O Si Si O O Si O Si Si O Hf O O Hf Hf Hf O O Hf Hf O O O O Hf O O O O Hf Hf Hf Hf Hf O O O O Hf Hf O O O Hf O Hf O O O Hf Hf O O Hf O O Hf O Hf O O O Hf Hf O O O O O O Hf O O O O O O O O O O Dy O O Ca O Dy O O O O O Dy Ca Dy Dy Dy O O O", "tags": "0110111011010100010100100010011100100001110011011111110100010000010011112111221212211112112211111122211222221222112122222212122111112212221211111111111111111111111", "positions_angstrom": [[2.528, 2.356, 7.762], [2.72, 7.913, 10.85], [9.529, 0.286, 10.523], [9.384, 2.866, 5.489], [1.916, 9.436, 13.645], [0.932, 5.778, 12.816], [6.986, 10.108, 9.912], [5.701, 1.542, 8.147], [1.44, 9.824, 9.753], [2.849, 6.774, 9.687], [9.777, 0.232, 5.759], [2.317, 5.496, 10.53], [1.121, 2.605, 8.536], [7.939, 0.779, 10.482], [4.651, 5.591, 5.22], [5.046, 5.304, 8.374], [5.757, 1.38, 6.535], [10.276, 9.583, 9.655], [10.267, 6.33, 7.575], [1.16, 1.137, 12.535], [6.161, 8.542, 7.877], [0.676, 4.146, 8.38], [9.758, 7.752, 17.797], [8.3, 8.687, 6.208], [2.06, 7.514, 8.36], [2.782, 2.344, 6.144], [3.299, 10.451, 11.606], [6.246, 7.569, 5.434], [6.214, 5.723, 7.342], [7.075, 7.59, 10.118], [9.784, 8.148, 10.284], [2.305, 5.143, 12.18], [2.756, 3.814, 5.456], [6.211, 10.37, 6.06], [7.64, 2.164, 9.699], [10.495, 1.789, 7.695], [9.468, 9.701, 8.214], [2.093, 6.323, 6.05], [4.251, 1.66, 5.921], [4.53, 9.26, 9.734], [7.625, 0.921, 12.067], [8.557, 6.624, 12.098], [6.706, 8.83, 6.38], [8.045, 3.649, 6.076], [2.992, 9.432, 10.378], [6.772, 8.882, 16.17], [3.29, 5.213, 6.038], [7.286, 4.401, 14.237], [3.786, 3.438, 16.198], [4.43, 6.5, 9.309], [2.478, 0.252, 13.025], [5.656, 4.04, 9.184], [6.06, 2.068, 14.447], [2.154, 3.513, 12.155], [1.117, 7.121, 7.089], [7.302, 2.955, 15.017], [1.428, 1.684, 5.495], [7.371, 4.934, 5.248], [9.78, 4.975, 8.341], [0.985, 2.55, 11.667], [6.162, 5.963, 5.737], [6.855, 2.518, 6.099], [9.676, 9.382, 6.643], [8.59, 4.231, 7.516], [10.389, 1.69, 6.063], [6.133, 8.815, 9.452], [3.717, 4.89, 7.568], [0.492, 8.458, 6.398], [5.533, 8.63, 15.091], [9.078, 5.624, 9.694], [6.001, 2.465, 9.471], [8.599, 6.984, 10.513], [3.538, 9.086, 23.78], [3.322, 4.341, 17.865], [1.594, 3.212, 18.398], [6.875, 2.575, 19.674], [1.789, 2.686, 23.35], [1.789, 7.935, 23.348], [8.572, 1.249, 19.632], [7.041, 6.646, 23.717], [5.444, 4.918, 18.326], [3.538, 5.271, 22.25], [5.289, 7.934, 23.349], [10.492, 8.151, 20.138], [9.404, 6.682, 14.838], [8.692, 10.226, 18.249], [7.234, 5.409, 20.096], [0.042, 0.021, 22.249], [3.494, 0.315, 20.13], [3.861, 2.694, 19.107], [0.037, 3.836, 23.774], [5.288, 9.401, 21.961], [1.965, 1.567, 19.464], [5.22, 1.352, 19.643], [5.456, 6.513, 19.543], [10.404, 6.156, 16.597], [7.401, 4.035, 18.363], [4.108, 9.031, 15.745], [0.04, 6.647, 23.716], [3.54, 1.396, 23.723], [1.79, 4.15, 21.958], [3.066, 7.726, 16.897], [6.673, 9.315, 18.119], [8.791, 9.405, 21.957], [1.791, 1.424, 21.768], [8.792, 6.676, 21.762], [8.789, 2.684, 23.343], [0.04, 9.088, 23.774], [0.151, 9.438, 18.578], [7.036, 3.834, 23.77], [5.286, 1.422, 21.762], [7.04, 1.395, 23.714], [8.931, 6.763, 19.56], [1.591, 6.759, 19.702], [5.289, 6.673, 21.765], [5.776, 7.076, 14.633], [5.287, 2.685, 23.344], [8.788, 4.153, 21.955], [8.794, 1.425, 21.761], [0.038, 5.27, 22.248], [1.792, 6.672, 21.765], [7.039, 0.018, 22.248], [1.313, 0.532, 17.873], [3.539, 3.837, 23.776], [4.901, 7.997, 18.298], [7.038, 5.27, 22.248], [3.539, 0.019, 22.254], [0.037, 5.536, 20.143], [5.505, 0.44, 17.874], [0.042, 0.492, 20.086], [3.479, 5.815, 19.967], [9.421, 9.252, 13.595], [1.792, 9.399, 21.956], [8.79, 7.937, 23.345], [6.904, 0.041, 20.106], [3.539, 6.645, 23.72], [0.039, 1.395, 23.72], [5.286, 4.151, 21.954], [2.017, 8.403, 18.527], [7.04, 9.086, 23.774], [1.352, 7.495, 15.8], [9.063, 2.703, 18.427], [1.672, 5.844, 17.858], [8.817, 5.452, 17.909], [5.437, 0.917, 12.65], [3.856, 6.005, 16.489], [10.027, 2.972, 12.202], [4.448, 1.317, 15.969], [6.957, 3.263, 16.575], [7.822, 7.813, 13.798], [3.59, 5.448, 13.085], [5.265, 1.965, 10.786], [3.54, 1.073, 13.875], [7.188, 7.826, 19.402], [5.995, 9.472, 13.763], [9.514, 4.66, 13.673], [0.098, 2.559, 16.848], [4.839, 5.038, 14.789], [0.634, 7.796, 13.749], [9.432, 0.857, 13.203], [1.153, 2.221, 10.092], [8.787, 2.262, 14.788], [0.034, 4.417, 15.616]]}, "structure_after_r2SCAN": {"cell_angstrom": [10.5, 10.5, 29.0], "elements": "O O O O O O O O O Si O O Si Si O Si Si Si O O O O O O O Si O O O O O Si O O O O O O O O O O Si Si Si O Si O O O Si O O O Si Si O O Si Si Si O Si O Si Si O O Si O Si Si O Hf O O Hf Hf Hf O O Hf Hf O O O O Hf O O O O Hf Hf Hf Hf Hf O O O O Hf Hf O O O Hf O Hf O O O Hf Hf O O Hf O O Hf O Hf O O O Hf Hf O O O O O O Hf O O O O O O O O O O Dy O O Ca O Dy O O O O O Dy Ca Dy Dy Dy O O O", "tags": "0110111011010100010100100010011100100001110011011111110100010000010011112111221212211112112211111122211222221222112122222212122111112212221211111111111111111111111", "positions_angstrom": [[2.528, 2.356, 7.762], [2.709, 7.913, 10.832], [9.476, 0.289, 10.514], [9.384, 2.866, 5.489], [1.761, 9.438, 13.459], [0.789, 5.816, 12.62], [6.938, 10.126, 9.897], [5.701, 1.542, 8.147], [1.394, 9.804, 9.718], [2.848, 6.777, 9.665], [9.777, 0.232, 5.759], [2.264, 5.486, 10.426], [1.121, 2.605, 8.536], [7.893, 0.796, 10.461], [4.651, 5.591, 5.22], [5.046, 5.304, 8.374], [5.757, 1.38, 6.535], [10.24, 9.59, 9.658], [10.267, 6.33, 7.575], [1.034, 1.184, 12.511], [6.161, 8.542, 7.877], [0.676, 4.146, 8.38], [9.52, 7.872, 17.501], [8.3, 8.687, 6.208], [2.06, 7.514, 8.36], [2.782, 2.344, 6.144], [3.2, 10.507, 11.513], [6.246, 7.569, 5.434], [6.214, 5.723, 7.342], [7.047, 7.609, 10.104], [9.755, 8.15, 10.28], [2.186, 5.178, 12.077], [2.756, 3.814, 5.456], [6.211, 10.37, 6.06], [7.62, 2.178, 9.67], [10.495, 1.789, 7.695], [9.468, 9.701, 8.214], [2.093, 6.323, 6.05], [4.251, 1.66, 5.921], [4.492, 9.268, 9.704], [7.533, 0.971, 12.024], [8.508, 6.598, 12.027], [6.706, 8.83, 6.38], [8.045, 3.649, 6.076], [2.948, 9.429, 10.337], [6.578, 9.036, 15.873], [3.29, 5.213, 6.038], [7.137, 4.434, 13.954], [3.516, 3.585, 15.919], [4.436, 6.507, 9.306], [2.354, 0.273, 12.925], [5.677, 4.063, 9.175], [5.903, 2.095, 14.263], [2.034, 3.552, 12.116], [1.117, 7.121, 7.089], [7.113, 3.035, 14.8], [1.428, 1.684, 5.495], [7.371, 4.934, 5.248], [9.78, 4.975, 8.341], [0.88, 2.576, 11.624], [6.162, 5.963, 5.737], [6.855, 2.518, 6.099], [9.676, 9.382, 6.643], [8.59, 4.231, 7.516], [10.389, 1.69, 6.063], [6.095, 8.828, 9.445], [3.717, 4.89, 7.568], [0.492, 8.458, 6.398], [5.338, 8.689, 14.829], [9.052, 5.628, 9.667], [5.989, 2.488, 9.445], [8.564, 6.987, 10.462], [3.281, 9.226, 23.455], [3.064, 4.49, 17.584], [1.339, 3.35, 18.136], [6.628, 2.698, 19.374], [1.532, 2.826, 23.025], [1.532, 8.075, 23.022], [8.322, 1.379, 19.306], [6.784, 6.786, 23.391], [5.197, 5.053, 18.022], [3.281, 5.411, 21.924], [5.032, 8.074, 23.023], [10.23, 8.306, 19.832], [9.203, 6.749, 14.62], [8.447, 10.364, 17.916], [6.986, 5.543, 19.778], [-0.215, 0.161, 21.924], [3.245, 0.443, 19.813], [3.63, 2.795, 18.734], [-0.22, 3.976, 23.448], [5.031, 9.541, 21.635], [1.716, 1.69, 19.15], [4.97, 1.478, 19.336], [5.205, 6.65, 19.224], [10.188, 6.24, 16.343], [7.157, 4.175, 18.092], [3.905, 9.105, 15.434], [-0.217, 6.787, 23.391], [3.283, 1.536, 23.397], [1.532, 4.29, 21.633], [2.836, 7.859, 16.601], [6.448, 9.448, 17.828], [8.534, 9.545, 21.631], [1.534, 1.564, 21.443], [8.535, 6.816, 21.437], [8.532, 2.824, 23.018], [-0.217, 9.228, 23.449], [-0.095, 9.567, 18.258], [6.779, 3.974, 23.444], [5.029, 1.562, 21.437], [6.783, 1.535, 23.388], [8.682, 6.903, 19.25], [1.337, 6.912, 19.395], [5.032, 6.813, 21.44], [5.631, 7.118, 14.487], [5.03, 2.825, 23.018], [8.531, 4.293, 21.63], [8.538, 1.565, 21.435], [-0.219, 5.41, 21.923], [1.534, 6.812, 21.44], [6.782, 0.158, 21.922], [1.059, 0.681, 17.536], [3.282, 3.977, 23.451], [4.661, 8.13, 17.986], [6.781, 5.41, 21.923], [3.282, 0.159, 21.928], [-0.215, 5.682, 19.822], [5.261, 0.545, 17.584], [-0.202, 0.627, 19.752], [3.228, 5.953, 19.644], [9.233, 9.294, 13.427], [1.535, 9.539, 21.631], [8.533, 8.077, 23.019], [6.659, 0.162, 19.78], [3.282, 6.785, 23.395], [-0.218, 1.535, 23.395], [5.03, 4.291, 21.628], [1.765, 8.55, 18.214], [6.782, 9.226, 23.448], [1.122, 7.588, 15.527], [8.796, 2.831, 18.102], [1.434, 5.97, 17.586], [8.574, 5.572, 17.612], [5.306, 0.915, 12.534], [3.613, 6.131, 16.238], [9.898, 2.993, 12.072], [4.256, 1.511, 15.798], [6.635, 3.448, 16.298], [7.634, 7.86, 13.615], [3.476, 5.536, 12.939], [5.193, 2.006, 10.715], [3.407, 1.098, 13.769], [6.938, 7.953, 19.092], [5.798, 9.428, 13.444], [9.335, 4.746, 13.435], [-0.13, 2.655, 16.564], [4.702, 5.107, 14.637], [0.419, 7.839, 13.494], [9.313, 0.899, 13.17], [1.132, 2.191, 10.074], [8.597, 2.316, 14.701], [-0.139, 4.511, 15.36]]}, "notes_on_the_results": {"known_limit": "Where our DFT code holds a lanthanide's 4f shell in the core, it uses pslibrary's PAW files with an added f projector. That projector was set by agreement with VASP, so a repeat in VASP isn't wholly independent. "}, "run_times": ["melt and quench of 2 cells with the learned potential PET-MAD, 64 runs (163 atoms): 2,611 to 8,496 s each on 4 vCPUs (AMD EPYC, Intel Xeon).", "r²SCAN relaxation in our DFT code, 128 runs (163 atoms): 133 to 1,072 s each on 16 vCPUs (AMD EPYC, Intel Xeon).", "HSE06 single point in our DFT code, 4 runs (163 atoms): 507 to 1,267 s each on 16 vCPUs (AMD EPYC, Intel Xeon)."]}